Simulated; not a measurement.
{"formula": "YSn2", "space_group": "Cmcm", "property": "vacancy", "of": {"defect": "Sn vacancy", "site": ["Sn", "4c", 0, 0.7486, 0.25], "charge": 0}, "method": {"name": "r²SCAN supercell, relaxed in a fixed cell", "program": "dft", "known_error": "In 25 pure metals the vacancy's energy was 0.3 eV from the measured one on average and up to 1.1 eV off; no alloy or metallic compound was checked, and of magnetic compounds only two oxides, whose O vacancies were 0.3 and 0.9 eV too high."}, "notes": ["It is in a supercell of 54 atoms that repeats every 10.6 Å.", "Its cell was run without spin, so no moment was looked for.", "In the compound the chemical potential of Sn is at most its element's, and wherever it is lower, the vacancy costs less by as much.", "An element's sites are numbered in the order in which the structure lists them.", "The values leave out spin–orbit coupling."], "structure": {"cell": {"a": 4.394, "b": 16.661, "c": 4.323}, "sites": [["Y", "4c", 0, 0.1009, 0.25], ["Sn", "4c", 0, 0.4396, 0.25], ["Sn", "4c", 0, 0.7486, 0.25]], "relaxed_in": "r²SCAN", "starting_structure": "a calculated one from the Materials Project"}, "values": {"formation_energy_with_its_atom_put_in_its_element_eV": 1.28, "the_same_with_no_atom_moved_eV": 1.38, "element_as": "grey Sn (space group Fd-3m)", "change_of_net_moment_muB": null}, "ground_state": {"method": "r²SCAN", "program": "dft", "energy_above_hull_meV_per_atom": 0, "magnetic_order": "none"}, "notes_on_the_results": {"notes": ["Of the sites that DFT relaxed, the cheapest is Sn2.", "Relaxing moves the nearest atoms: 4 Sn by 0.05 Å inwards; 4 Y by 0.05 Å outwards on average.", "A learned potential (PET-OMat) gave DFT its first guesses, and found no other low minimum by pushing the atoms around this vacancy. Also relaxed: Sn1, 0.44 eV higher (its largest move is Sn's 0.24 Å). That comparison is only on the relaxation's coarser k-points."]}, "run_times": {"this_property": ["The learned potential PET-OMat, relaxations of a supercell with a vacancy (53 atoms, 2 defect positions): 28 s on 16 vCPUs (AMD EPYC).", "r²SCAN relaxation in a fixed cell, 3 runs (16 k-points): from 30 s (54 atoms, 4 steps) to 67 s (53 atoms, 5 steps) on 16 vCPUs (Intel Xeon), summing to 2.2 min.", "r²SCAN single point, 2 runs (6 atoms): 8 s (144 k-points) and 33 s (1,152 k-points) on 4 vCPUs (Intel Xeon).", "r²SCAN single point, 3 runs (53 atoms): from 31 s (16 k-points) to 2.9 min (128 k-points) on 16 vCPUs (Intel Xeon), summing to 3.9 min.", "Together these used 1.8 vCPU-hours.", "Its runs, timed or not, include those on the perfect crystal, but not any shared ones behind its element's energy."]}}